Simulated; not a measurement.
{"series": "Knocking atoms off a rearranged form of bare monoclinic HfO₂(001), then modified (O replaced by 2 Br: 6 in the cell, or 5.7 per nm²), along the normal", "what_changes": "the kicked atoms", "about": "These values are gathered from the members' own records, and the series may have further members that aren't given here. A pair of members is compared in the methods that have both. The methods disagree on it if two put it in opposite orders, each by more than any stated margin, and it's otherwise too close to tell if one is within that margin. Signs are counted likewise. A percentage is null where the mean size is within the margin. Agreement between methods doesn't show that they're right.", "quantities": [{"quantity": "the least kick that takes it off, in eV", "methods_and_checks": ["Molecular dynamics in r²SCAN in VASP, on few k-points, with each threshold found to within 3%. Where surfaces are compared, each has one site, chosen for its few bonds to the host, and beside a foreign atom if any is. It needn't be the easiest site. A group's atoms all get the same velocity, and the threshold for a recoil of just one of them could be quite different. A sample was searched again in other functionals. Three thresholds in r²SCAN were checked against electron-beam damage. A threshold's largest part is the energy to free an atom, which was checked by 24 elements' cohesive energies, without zero-point or spin–orbit terms. In r²SCAN those are a mean of 0.36 eV (6%) off, and the differences between elements 0.51 eV (25%), of which 94% have the right sign. The three thresholds meet the marks that were set beforehand, and those differences miss theirs, of 20%. Neither check has a surface of this sort, so it's unchecked."], "members": [{"member": "HfBr from atom 78, with 7 bonds to Br, Hf and O", "note": "Hf₃Br₆O₃ leaves. Its own record lists doubts.", "r²SCAN": 24.9}, {"member": "HfBr₃ from atom 84, with 4 bonds to Br, Hf and O", "note": "Hf₂Br₅O₂ leaves. Its own record lists doubts.", "r²SCAN": 16.5}]}, {"quantity": "the frozen removal energy, in eV", "methods_and_checks": ["In VASP, on few k-points. The energy to take the kicked atoms far away with every atom frozen, theirs and the slab's, as single points on the r²SCAN structure. The slab and the free atoms are each neutral, and each the lowest that a few starting spins led to. The other methods start from r²SCAN's electronic states, and only rVV10 has long-range dispersion. Nothing relaxes, so it's more than a desorption energy. It can't be measured."], "members": [{"member": "HfBr from atom 78, with 7 bonds to Br, Hf and O", "note": "Its own record lists doubts.", "r²SCAN": 19.08, "r²SCAN+rVV10": 19.67, "PBEsol": 18.81, "RPBE": 16.33, "HSE06": 19.12}, {"member": "HfBr₃ from atom 84, with 4 bonds to Br, Hf and O", "note": "Its own record lists doubts.", "r²SCAN": 8.24, "r²SCAN+rVV10": 8.83, "PBEsol": 8.12, "RPBE": 6.47, "HSE06": 8.06}], "agreement": {"margin": 0.1, "all methods": {"on_each_member's_sign": {"agree": 2, "disagree": 0}, "on_each_pair's_order": {"agree": 1, "disagree": 0}}, "r²SCAN+rVV10 against r²SCAN": {"on_each_member's_sign": {"agree": 2, "disagree": 0}, "on_each_pair's_order": {"agree": 1, "disagree": 0}, "mean_difference": 0.59, "mean_absolute_difference_as_percent_of_the_mean_size": 4.3, "mean_absolute_difference_in_changes_between_members_as_percent_of_their_mean_size": 0.0}, "PBEsol against r²SCAN": {"on_each_member's_sign": {"agree": 2, "disagree": 0}, "on_each_pair's_order": {"agree": 1, "disagree": 0}, "mean_difference": -0.195, "mean_absolute_difference_as_percent_of_the_mean_size": 1.4, "mean_absolute_difference_in_changes_between_members_as_percent_of_their_mean_size": 1.4}, "RPBE against r²SCAN": {"on_each_member's_sign": {"agree": 2, "disagree": 0}, "on_each_pair's_order": {"agree": 1, "disagree": 0}, "mean_difference": -2.26, "mean_absolute_difference_as_percent_of_the_mean_size": 16.5, "mean_absolute_difference_in_changes_between_members_as_percent_of_their_mean_size": 9.0}, "HSE06 against r²SCAN": {"on_each_member's_sign": {"agree": 2, "disagree": 0}, "on_each_pair's_order": {"agree": 1, "disagree": 0}, "mean_difference": -0.07, "mean_absolute_difference_as_percent_of_the_mean_size": 0.8, "mean_absolute_difference_in_changes_between_members_as_percent_of_their_mean_size": 2.0}}}]}